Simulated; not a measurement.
{"formula": "MgTa2O6", "space_group": "P4_2/mnm", "property": "point defect", "of": {"defect": "N on O's site", "site": ["O", "4f", 0.3106, 0.3106, 0]}, "method": {"name": "HSE06 supercell at one k-point, with the atoms held where r²SCAN left them after a search in PBEsol, and corrected for its size", "program": "VASP 6.6.1, with our DFT code for the band gap and the permittivities, and pydefect 0.10.1 for the correction", "known_error": "Only two deep acceptors' levels were checked, which were 0.06 and 0.13 eV deeper than measured."}, "notes": ["VASP then ran HSE06 on three of the defect's structures and on the perfect cell, with the atoms held. Those are the states that were stable in r²SCAN or might become so, and the hybrid hasn't tested any other charge. The valence-band top is the perfect cell's highest level, moved by r²SCAN's step from its k-point to the true top, and the gap of 4.4 eV is HSE06's by our DFT code. These values leave out spin–orbit coupling, which hardly changes the ground state's gap.", "Only the nearest neighbours are listed, so longer bonds may be left out.", "In such a compound of Ta, HSE06's gap may be too wide as well as too narrow, and the levels' depths err with it.", "The remaining notes are on the crystal's structure and ground state.", "A real form can lie above another if it is made at high pressure or temperature. DFT can also misrank two forms, as r²SCAN puts rutile above anatase, and hcp Co above bcc.", "In a wide-gap oxide of Ti, V, Nb, Ta, Mo or W, the gap in r²SCAN is typically 0 to 15% below the measured edge of absorption, by our tests."], "caution": "Some of these results are doubtful; see the notes after them.", "structure": {"cell": {"a": 4.724, "c": 9.191}, "sites": [["Mg", "2a", 0, 0, 0], ["Ta", "4e", 0, 0, 0.3322], ["O", "4f", 0.3106, 0.3106, 0], ["O", "8j", 0.2977, 0.2977, 0.3244]], "relaxed_in": "r²SCAN", "starting_structure": "a measured one from the Crystallography Open Database"}, "values": {"host_band_gap_eV": 4.4, "stable_charges": [0, -1], "further_charges_may_be_stable": true, "transition_levels": [{"charges": "0/-1", "above_valence_band_eV": 1.36, "below_conduction_band_eV": 3.04}]}, "ground_state": {"method": "r²SCAN", "program": "our DFT code", "energy_above_hull_meV_per_atom": 6, "magnetic_order": "none"}, "notes_on_the_results": {"notes": ["Charges from +1 to −1 were calculated, in a supercell of 90 atoms whose images lie 10.3 Å apart. There, at one mean-value k-point, away from Γ, VASP relaxed seven defect structures with PBEsol, and then, with r²SCAN, the best at each charge that the defect held. A relaxation stops, often at its first step in the second functional, once it is predicted to gain under 4 meV more in the first or 8 meV in the second, and that gain is counted. One that runs out of steps may have up to 50 meV left. The size correction (after Kumagai and Oba) uses a static permittivity of 31 to 32 by axis. Of two sites it is on the one that is lowest at a charge of −1, by 0.15 eV in PBEsol. Its other charges were started only there, and on another site its levels may differ.", "The study in r²SCAN has these doubts. At a charge of +1, but for the move of the valence-band top to HSE06's, holes are bound hardly more deeply than in the perfect crystal, if at all, and may lie on the host. So that charge isn't counted. Whether a charge more positive than 0 is stable isn't known, since that turns on an energy that this method can't give. The hybrid ran only on its structures, so a level beside a charge of +1 isn't settled here either.", "As the Fermi level rises through the gap, the defect's charge goes from 0 to −1. (0/−1) lies 1.36 eV above the valence-band top and 3.04 eV below the conduction-band bottom. No positive state was found to be stable in the gap (though the crossing (+1/0) lies only 0.22 eV inside the valence band).", "Counting from the valence-band top, the study from r²SCAN's energies, in the same gap, has (+1/0) at 0.29 eV; (0/−1) at 1.40 eV. Not all of that study's levels are settled.", "At a charge of −1, it has 2 Ta at 1.92 Å and 1 Mg at 2.08 Å, where O had 2 Ta at 2.00 Å and 1 Mg at 2.08 Å. At a charge of 0, with one unpaired electron and 73% of the atoms' spin on one N, it has 2 Ta at 2.06 Å and 1 Mg at 2.10 Å, where O had 2 Ta at 2.00 Å and 1 Mg at 2.08 Å.", "At a charge of +1, HSE06 leaves a force of 1.8 eV/Å, net of any in the perfect cell, on an atom of a localised state that misses being stable by 0.22 eV, so that state might gain up to some tenths of an eV by relaxing.", "The remaining notes are on the crystal's structure and ground state.", "The crystal lies 6 meV per atom above another structure of this formula, one built by analogy with a form of CdTa₂O₆, in space group Pbcn."]}, "run_times": {"this_property": ["Our DFT code, r²SCAN single point (18 atoms, 75 k-points): 5 s on 4 vCPUs (Intel Xeon 6975P-C).", "Our DFT code, HSE06 single point with band energies (18 atoms, 32 k-points, bands at 1 k-point): 23 s on 16 vCPUs (AMD EPYC).", "Our DFT code, r²SCAN single point with band energies (18 atoms, 108 k-points, bands at 4 k-points): 11 s on 4 vCPUs (AMD EPYC).", "Our DFT code, r²SCAN DFPT Γ-point phonons, permittivity and Born charges with their ground state (18 atoms, 75 k-points, further k-points of its own for the field's response): 22 s on 16 vCPUs (AMD EPYC).", "pydefect, finite-size charge corrections, 9 runs: 2 to 3 s each on 4 vCPUs, summing to 22 s.", "Its runs, timed or not, include those on the perfect crystal, and the semilocal search for the defect's structures."]}}